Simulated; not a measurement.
{"formula": "La5Ni2Pd5", "space_group": "C2/m", "property": "orbital make-up of the electronic states", "method": {"name": "r²SCAN, with Löwdin's projections of the states", "program": "our DFT code", "known_error": "In our tests on 61 crystals, our DFT code and VASP agreed within 0.05 eV on a centre and 1 point on a share nine times in ten, but another choice of orbitals often changes a share by 10 to 60% of itself, and typically moves a centre by 0.1 eV, or by 0.3 for an early metal's d and 0.7 for a metal's p."}, "notes": ["Our DFT code projects the states on free atoms' orbitals, made orthogonal by Löwdin's method, and our own script averages over energy, so counts and shares are approximate.", "A shell's centre is the mean energy of the middle 80% of its filled states, over all its element's atoms, and its marks are the means around their 10% and 90% points. Its count includes its share of the bonds, so a formally empty shell has one too.", "Energies are from the Fermi level, and states are counted down to −12 eV, or −17 for La 5d. A shell may have gaps between its marks, so its centre is a mean and needn't be a level. Weight in a distant band can pull a mark far out, and the centre too.", "Densities of states are of both spins, and are converged to about 5%, except beside narrow peaks and in dips. Those at the Fermi level are averaged over about 0.1 eV, so beside a steep edge they take in its tail.", "The rest of the states lies in shells that aren't named, such as most elements' outer s, or in no orbital, as between the atoms. Most metals' empty p shells aren't projected on, so their neighbours' counts and shares take in part of that weight.", "The d shell of La is wide enough to take in part of the neighbours' states, so its weight in the filled states and at the Fermi level can be too high.", "The f shell of La is empty in the free atom, so its count is mixed in from other states, and its weight in the filled states and at the Fermi level depends much on the projection."], "structure": {"cell": {"a": 15.504, "b": 4.047, "c": 11.467, "beta": 130}, "sites": [["La", "2a", 0, 0, 0], ["La", "4i", 0.1051, 0, 0.4137], ["La", "4i", 0.199, 0, 0.8199], ["Ni", "4i", 0.3635, 0, 0.7466], ["Pd", "2d", 0, 0.5, 0.5], ["Pd", "4i", 0.2626, 0, 0.3295], ["Pd", "4i", 0.4268, 0, 0.1392]], "relaxed_in": "r²SCAN", "starting_structure": "a calculated one from the Alexandria database"}, "values": {"filled_shells": {"La 5d": {"electrons_per_atom": 2.1, "centre_eV": -2.32, "lower_mark_eV": -4.2, "upper_mark_eV": -0.3}, "La 4f": {"electrons_per_atom": 0.2, "centre_eV": -2.14, "lower_mark_eV": -3.8, "upper_mark_eV": -0.3}, "Ni 3d": {"electrons_per_atom": 8.9, "centre_eV": -1.48, "lower_mark_eV": -3.0, "upper_mark_eV": -0.9}, "Pd 4d": {"electrons_per_atom": 9.2, "centre_eV": -3.34, "lower_mark_eV": -4.1, "upper_mark_eV": -2.1}}, "states_at_the_fermi_level_per_eV_per_atom": 0.68, "mean_states_per_eV_per_atom_in_ranges_from_the_fermi_level": {"−1.5 to 0 eV": 1.11, "−0.3 to 0 eV": 0.58, "0 to 0.3 eV": 0.7, "0 to 1.5 eV": 0.89}, "shares_at_the_fermi_level_percent": {"La 5d": 51, "Ni 3d": 13, "Pd 4d": 9, "La 4f": 5, "the rest": 23}, "states_at_the_fermi_level_per_eV_per_atom_of_its_element": {"La 5d": 0.84, "La 4f": 0.075, "Ni 3d": 0.52, "Pd 4d": 0.15}}, "ground_state": {"method": "r²SCAN", "program": "our DFT code", "energy_above_hull_meV_per_atom": 59, "magnetic_order": "none"}, "notes_on_the_results": {"notes": ["Within 1.5 eV of the Fermi level the density of states, per eV and atom and averaged over about 0.1 eV, is highest (2.83) at −1.40 eV. It stays above half of that from −1.63 to −1.12 eV, which reaches beyond those 1.5 eV. Within 1.5 eV of the Fermi level it is lowest (0.49) at −0.45 eV."]}, "run_times": {"this_property": ["Our DFT code, r²SCAN single point with density of states (12 atoms, 9×9×9 k-mesh, 17×17×17 k-mesh for the density of states): 3.5 min on 16 vCPUs (AMD EPYC)."]}}